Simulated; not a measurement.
{"formula": "Ca2InAlO5", "space_group": "Cmc2_1", "property": "elastic stiffness", "method": {"name": "r²SCAN, from the stresses under strains of about 1% with the atoms relaxed, at 0 K", "program": "dft", "known_error": "In our tests of r²SCAN on semiconductors and insulators without moments, the bulk modulus was typically 6% from the measured one (167 crystals), and the shear modulus 4%, mostly too high (57)."}, "notes": ["The constants are the independent ones, in Voigt's notation, with x along a and y in the plane of a and b.", "The first three moduli are a polycrystal's, as Hill's means of Reuss's and Voigt's bounds, and they give the sound speeds and the Debye temperature. The hydrostatic bulk modulus is a single crystal's, in the limit of zero pressure. The minimum conductivity is Cahill's estimate of what vibrations alone would carry in the same solid fully disordered, at high temperature, and isn't the crystal's.", "An elastically stable crystal can still have unstable vibrations.", "The remaining notes are on the crystal's structure and ground state.", "The gap in r²SCAN is typically 20 to 30% too narrow, by our tests."], "caution": "Some of these results are doubtful; see the notes after them.", "structure": {"cell": {"a": 3.238, "b": 12.924, "c": 10.395}, "sites": [["Ca", "4a", 0, 0.094, 0], ["Ca", "4a", 0, 0.1472, 0.372], ["In", "4a", 0, 0.2156, 0.6545], ["Al", "4a", 0, 0.4749, 0.2334], ["O", "4a", 0, 0.0447, 0.6563], ["O", "4a", 0, 0.2748, 0.0123], ["O", "4a", 0, 0.3232, 0.2845], ["O", "4a", 0, 0.3802, 0.6815], ["O", "4a", 0, 0.49, 0.8981]], "relaxed_in": "r²SCAN", "starting_structure": "a calculated one from the Alexandria database"}, "values": {"bulk_modulus_GPa": 103, "shear_modulus_GPa": 62.6, "young_modulus_GPa": 156, "poisson_ratio": 0.25, "elastically_stable": true, "elastic_constants_GPa": {"C11": 252, "C12": 95.0, "C13": 31.3, "C22": 274, "C23": 110, "C33": 105, "C44": 75.0, "C55": 57.2, "C66": 86.1}, "density_g_per_cm3": 4.61, "hydrostatic_bulk_modulus_GPa": 83.7, "bulk_modulus_bounds_GPa": [83.7, 123], "shear_modulus_bounds_GPa": [55.2, 70.0], "universal_anisotropy_index": 1.8, "bulk_over_shear_modulus": 1.65, "young_moduli_along_x_y_z_GPa": [218, 143, 60.6], "linear_compressibilities_along_x_y_z_per_TPa": [3.3, -1.59, 10.2], "longitudinal_sound_speed_km_per_s": 6.36, "transverse_sound_speed_km_per_s": 3.68, "mean_sound_speed_km_per_s": 4.09, "debye_temperature_K": 531, "minimum_lattice_thermal_conductivity_W_per_m_K": 1.5}, "ground_state": {"method": "r²SCAN", "program": "dft", "energy_above_hull_meV_per_atom": 56, "magnetic_order": "none"}, "notes_on_the_results": {"notes": ["The crystal is so anisotropic that its polycrystal's bulk modulus, and what follows from that, is only a rough guide."]}, "run_times": {"this_property": ["r²SCAN relaxation in a fixed cell for the elastic constants, 7 runs (18 atoms, 96 k-points): from 9 s (5 steps) to 40 s (6 steps) on 16 vCPUs, summing to 2.4 min."]}}